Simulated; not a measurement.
{"formula": "Fe3O2F4", "space_group": "C2/m", "property": "effective masses", "method": {"name": "r²SCAN+U without spin–orbit coupling or phonons, as the bare bands' conductivity masses, averaged over each edge's carriers at 300 K", "program": "The DFT code and BoltzTraP2 26.3.1"}, "notes": ["A carrier's mass is the harmonic mean over directions.", "The distance to the next band is the least at one k-point, among the states within 0.1 eV of the edge.", "A density-of-states mass is that of one band with both spins which would hold as many carriers.", "The moments are held in their order, which a real crystal may have lost at 300 K. Another order, even of nearly the same energy, can halve or double a heavy mass.", "Values are capped at 50 mₑ. A heavier mass is only rough, and the interpolation's noise can make it far too light.", "These masses can depend strongly on the U, and with the same U two codes differed by a quarter in one of our tests. Real carriers in such a crystal may hop as small polarons, which are left out.", "Coordinates of k are in the reciprocal axes of the conventional cell.", "The remaining notes are on the crystal's structure and ground state.", "In our tests on five chlorides and bromides, the gap in r²SCAN with a U was up to 1.5 eV too narrow. We have tested no fluoride, whose gap may be several eV too narrow.", "r²SCAN+U can choose the wrong magnetic order, or give one to a crystal that really has none."], "caution": "Some of these results are doubtful; see the notes after them.", "structure": {"cell": {"a": 6.453, "b": 6.912, "c": 9.169, "beta": 90.58}, "sites": [["Fe", "2a", 0, 0, 0], ["Fe", "2d", 0, 0.5, 0.5], ["Fe", "4i", 0.0143, 0, 0.6558], ["Fe", "4i", 0.4687, 0, 0.8337], ["O", "4i", 0.175, 0, 0.832], ["O", "4i", 0.2043, 0, 0.496], ["F", "4g", 0, 0.2898, 0], ["F", "4i", 0.2161, 0, 0.1671], ["F", "8j", 0.0038, 0.2966, 0.3405]], "relaxed_in": "r²SCAN+U (U = 2.5 eV on Fe)", "starting_structure": "a calculated one from the Materials Project"}, "values": {"electron_mass_mₑ": "over 50", "electron_masses_by_direction_mₑ": {"along c": "over 50", "along b": "over 50", "along a": "over 50"}, "electron_density_of_states_mass_mₑ": 21, "effective_density_of_conduction_states_at_300_K_per_cm3": 2.5e+21, "conduction_bottom_at": "zone-boundary point k = (0.5, 0.5, 0)", "distance_to_the_next_conduction_band_of_its_spin_eV": 0.15, "distance_to_the_conduction_bottom_of_the_other_spin_eV": 0.09, "hole_mass_mₑ": 20, "hole_masses_by_direction_mₑ": {"along c": 7.5, "along b": "over 50", "along a": "over 50"}, "hole_density_of_states_mass_mₑ": 14, "effective_density_of_valence_states_at_300_K_per_cm3": 1.4e+21, "valence_top_at": "zone-boundary point k = (0, 1, 0)", "distance_to_the_next_valence_band_of_its_spin_eV": 0.28, "distance_to_the_valence_top_of_the_other_spin_eV": 1.22}, "ground_state": {"method": "r²SCAN+U", "program": "dft", "energy_above_hull_meV_per_atom": 40, "magnetic_order": "ferrimagnetic"}, "notes_on_the_results": {"notes": ["Electrons, whose edge lies at the zone-boundary point k = (0.5, 0.5, 0): 77 mₑ along c, 81 along b and 1400 along a, with a harmonic mean of 110. Their density-of-states mass, that of one band with both spins which would hold as many carriers as all their valleys do, is 21.3 mₑ. At the edge's own wavevector, the next band of its spin lies 0.29 eV higher. Among the states within 0.1 eV of the edge, that vertical distance falls to about 0.15 eV. The other spin's edge lies about 0.09 eV higher.", "Holes, whose edge lies at the zone-boundary point k = (0, 1, 0): 7.52 mₑ along c, 79 along b and 830 along a, with a harmonic mean of 20.4. Their density-of-states mass, that of one band with both spins which would hold as many carriers as all their valleys do, is 14.3 mₑ. At the edge's own wavevector, the next band of its spin lies 0.38 eV lower. Among the states within 0.1 eV of the edge, that vertical distance falls to about 0.28 eV. The other spin's edge lies about 1.22 eV lower."], "on_the_method": {"known_error": "We have no test on magnets or on bands as narrow as its electrons' and holes', whose masses depend strongly on the functional and the U, and whose real carriers often hop as small polarons."}}, "run_times": {"this_property": ["r²SCAN+U single point with band energies, 4 runs (18 atoms, 192 k-points, spin-polarised): from 21 s (bands at 86 k-points) to 59 s (bands at 320 k-points) on 16 vCPUs (AMD EPYC), summing to 2.9 min.", "BoltzTraP2, band interpolation and Boltzmann transport (18 atoms, 11 bands, 357 irreducible k-points): 7 s on 4 vCPUs (AMD EPYC).", "Together these used 46 vCPU-minutes."]}}